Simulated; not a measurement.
{"series": "AlH(CH3)I* → AlH(CH3)* + I*, on the clean faces of conductors", "what_changes": "the face", "about": "These values are gathered from the members' own records, and the series may have further members that aren't given here. A pair of members is compared in the methods that have both. The methods disagree on it if two put it in opposite orders, each by more than any stated margin, and it's otherwise too close to tell if one is within that margin. Signs are counted likewise. A percentage is null where the mean size is within the margin. Agreement between methods doesn't show that they're right.", "quantities": [{"quantity": "the reaction's energy, in eV", "methods_and_checks": ["Plane-wave PAW DFT. rev-vdW-DF2 made the structures and vibrations, from starts that learned potentials proposed, and r²SCAN+rVV10, optB88-vdW and RPBE are single points on those structures. optB88-vdW is close kin to rev-vdW-DF2, so their agreement shows little, and RPBE has no dispersion, so it binds large fragments too weakly. A star marks what is adsorbed. Each fragment is alone in its cell on a clean face, where a film that grows is crowded and rough. Energies are electronic, with no zero-point energy unless they say so. Against 9 binding energies of H, O and small molecules on Ru, Rh and Ir, derived from measurements, the mean absolute error was 0.33 eV (29% of the mean size) in rev-vdW-DF2, 0.49 (43%) in r²SCAN+rVV10, 0.33 (29%) in optB88-vdW and 0.29 (25%) in RPBE. In rev-vdW-DF2, all of them were too strong. RPBE's error is mostly that of NH₃ and two alkanes, which it binds too weakly or not at all. In rev-vdW-DF2, 7 differences between them of over 0.2 eV (0.61 on average) were 25% off, and 100% had the right sign. So rev-vdW-DF2 missed our pass mark (0.2 eV and 25%, with differences under 50% off and 85% right in sign). Trends between faces are barely tested. No measured case had a halogen, a precursor or a large ligand, or was on Mo or a compound. In all 26 whole reactions that were checked against tabulated enthalpies (of metal halides, carbonyls and RuO₄), all four methods put the way from the gaseous precursor to the film too far uphill, by a mean 1.6 to 1.9 eV a molecule (47% to 57% of the mean size). Their spread doesn't show this error, and how it's shared among the steps is unknown."], "members": [{"member": "Al₃Sc(111)", "rev-vdW-DF2": -0.42, "r²SCAN+rVV10": -0.4, "optB88-vdW": -0.42, "RPBE": -0.41}, {"member": "Al₃Ta(110)", "rev-vdW-DF2": 0.31, "r²SCAN+rVV10": 0.35, "optB88-vdW": 0.31, "RPBE": 0.2}, {"member": "Al₃Ti(110)", "rev-vdW-DF2": 0.07, "r²SCAN+rVV10": 0.06, "optB88-vdW": 0.08, "RPBE": 0.0}, {"member": "γ-TiAl(110)", "rev-vdW-DF2": 0.04, "r²SCAN+rVV10": 0.05, "optB88-vdW": 0.05, "RPBE": 0.0}, {"member": "η₂-CuAl(001)", "rev-vdW-DF2": -0.08, "r²SCAN+rVV10": 0.04, "optB88-vdW": -0.11, "RPBE": -0.12}, {"member": "θ-CuAl₂(001)", "rev-vdW-DF2": 0.06, "r²SCAN+rVV10": 0.05, "optB88-vdW": 0.03, "RPBE": 0.02}, {"member": "θ-CuAl₂(101)", "rev-vdW-DF2": -0.09, "r²SCAN+rVV10": -0.08, "optB88-vdW": -0.07, "RPBE": -0.14}], "agreement": {"margin": 0.05, "all methods but RPBE": {"on_each_member's_sign": {"agree": 4, "disagree": 0, "too_close_to_tell": 3}, "on_each_pair's_order": {"agree": 14, "disagree": 0, "too_close_to_tell": 7}}, "all methods": {"on_each_member's_sign": {"agree": 3, "disagree": 0, "too_close_to_tell": 4}, "on_each_pair's_order": {"agree": 14, "disagree": 0, "too_close_to_tell": 7}}, "r²SCAN+rVV10 against rev-vdW-DF2": {"on_each_member's_sign": {"agree": 4, "disagree": 0, "too_close_to_tell": 3}, "on_each_pair's_order": {"agree": 14, "disagree": 0, "too_close_to_tell": 7}, "mean_difference": 0.0257, "mean_absolute_difference_as_percent_of_the_mean_size": 20.6, "mean_absolute_difference_in_changes_between_members_as_percent_of_their_mean_size": 18.9}, "optB88-vdW against rev-vdW-DF2": {"on_each_member's_sign": {"agree": 5, "disagree": 0, "too_close_to_tell": 2}, "on_each_pair's_order": {"agree": 17, "disagree": 0, "too_close_to_tell": 4}, "mean_difference": -0.00286, "mean_absolute_difference_as_percent_of_the_mean_size": 9.3, "mean_absolute_difference_in_changes_between_members_as_percent_of_their_mean_size": 9.1}, "RPBE against rev-vdW-DF2": {"on_each_member's_sign": {"agree": 4, "disagree": 0, "too_close_to_tell": 3}, "on_each_pair's_order": {"agree": 17, "disagree": 0, "too_close_to_tell": 4}, "mean_difference": -0.0486, "mean_absolute_difference_as_percent_of_the_mean_size": 33.6, "mean_absolute_difference_in_changes_between_members_as_percent_of_their_mean_size": 16.2}}}, {"quantity": "the barrier, as the rise from the reactants to the highest of them, the top and the products, in eV", "methods_and_checks": ["Plane-wave PAW DFT. rev-vdW-DF2 made the structures and vibrations, from starts that learned potentials proposed, and r²SCAN+rVV10, optB88-vdW and RPBE are single points on those structures. optB88-vdW is close kin to rev-vdW-DF2, so their agreement shows little, and RPBE has no dispersion, so it binds large fragments too weakly. A star marks what is adsorbed. Each fragment is alone in its cell on a clean face, where a film that grows is crowded and rough. Energies are electronic, with no zero-point energy unless they say so. Against 15 barriers of small molecules on Ru, Rh, Ir and NiAl, derived from measurements (three are those of functionals that match molecular beams, one of them RPBE), the mean absolute error was 0.41 eV (46% of the mean size) in rev-vdW-DF2, 0.50 (55%) in r²SCAN+rVV10, 0.35 (39%) in optB88-vdW and 0.16 (18%) in RPBE. On average rev-vdW-DF2 put the 7 from the gas 0.56 eV (77%) too low, the 5 splittings on the surface 0.29 eV (31%) too low and the 3 recombinations 0.28 eV (22%) too high. In rev-vdW-DF2, 29 differences between them of over 0.2 eV (0.87 on average) were 58% off, and 86% had the right sign. So rev-vdW-DF2 missed our pass mark (0.2 eV and 25%, with differences under 50% off and 85% right in sign). RPBE met it. Trends between faces are barely tested. No measured case had a halogen, a precursor or a large ligand, or was on Mo or a silicide. In all 26 whole reactions that were checked against tabulated enthalpies (of metal halides, carbonyls and RuO₄), all four methods put the way from the gaseous precursor to the film too far uphill, by a mean 1.6 to 1.9 eV a molecule (47% to 57% of the mean size). Their spread doesn't show this error, and how it's shared among the steps is unknown."]}]}